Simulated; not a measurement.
{"formula": "Pd14ZnAs", "space_group": "Amm2", "property": "plasma frequency and Fermi velocity", "method": {"name": "r²SCAN", "program": "The DFT code and BoltzTraP2 26.3.1", "known_error": "In our tests on 28 metals, its plasma frequencies missed the measured ones by 13% in the median and were mostly too high, most of all in the magnets Fe and FeSn, at 1.7 and 2.6 times the measured."}, "notes": ["BoltzTraP2 interpolated the bands from 2763 irreducible k-points. The sums over the Fermi surface are at 300 K, without spin–orbit coupling. The plasma frequency is Drude's, unscreened. All electrons are taken to have one mean free path λ, which isn't calculated. Correlations that make electrons heavier are left out."], "values": {"plasma_frequency_eV": 3.09, "rms_fermi_velocity_1e5_m_per_s": 2.26, "resistivity_times_mean_free_path_1e-16_ohm_m2": 13.3, "lowest_plasma_frequency_eV": 2.77, "highest_plasma_frequency_eV": 3.31, "resistivity_times_mean_free_path_along_best_axis_1e-16_ohm_m2": 12.2, "resistivity_times_mean_free_path_along_worst_axis_1e-16_ohm_m2": 15.5}, "structure": {"cell": {"a": 8.934, "b": 5.788, "c": 9.225}, "sites": [["Pd", "2a", 0, 0, 0], ["Pd", "2a", 0, 0, 0.4931], ["Pd", "4c", 0.2435, 0, 0.6806], ["Pd", "4c", 0.2468, 0, 0.1908], ["Pd", "4d", 0, 0.2471, 0.7501], ["Pd", "4e", 0.5, 0.2471, 0.6536], ["Pd", "8f", 0.2691, 0.2425, 0.9352], ["Zn", "2b", 0.5, 0, 0.3949], ["As", "2b", 0.5, 0, 0.8865]], "relaxed_in": "r²SCAN", "starting_structure": "a calculated one from the Alexandria database"}, "ground_state": {"method": "r²SCAN", "program": "dft", "energy_above_hull_meV_per_atom": 63, "magnetic_order": "none"}, "notes_on_the_results": {"notes": ["The plasma frequency is 3.31 eV along b, 3.17 along c and 2.77 along a, with a root mean square of 3.09. On their own k-mesh, these sums have 1.07 states per eV and atom at the Fermi level.", "The resistivity times λ is 12.2 × 10⁻¹⁶ Ω m² along b, 12.7 along c and 15.5 along a, with a harmonic mean of 13.3."]}, "run_times": {"this_property": ["r²SCAN single point with band energies, 14 runs (16 atoms, 180 k-points): from 29 s (bands at 70 k-points) to 4.4 min (bands at 406 k-points) on 16 vCPUs (Intel Xeon), summing to 29 min.", "BoltzTraP2, band interpolation and Boltzmann transport, 5 runs (16 atoms): from 4 s (16 bands, 70 irreducible k-points) to 61 s (17 bands, 2,763 irreducible k-points) on 4 vCPUs (AMD EPYC), summing to 86 s.", "Together these used 7.8 vCPU-hours."]}}